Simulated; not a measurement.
{"formula": "Mg2P2O7", "space_group": "C2/m", "property": "point defect", "of": {"defect": "interstitial O"}, "method": {"name": "DD-RSH-CAM supercell at one k-point, with the atoms held where r²SCAN left them after a search in PBEsol, and corrected for its size", "program": "VASP 6.6.1, with our DFT code for the band gap and the permittivities, and pydefect 0.10.1 for the correction", "known_error": "This sort of defect wasn't checked systematically, but donors' levels deeper than 0.1 eV were 0.4 eV from measured ones on average, and anion vacancies' 0.2 eV."}, "notes": ["Charges from +2 to −2 were calculated, in a supercell of 88 atoms whose images lie 9.8 Å apart. There, at one mean-value k-point, away from Γ, VASP relaxed 16 defect structures with PBEsol, and then, with r²SCAN, the best at each charge that the defect held. A relaxation stops, often at its first step in the second functional, once it is predicted to gain under 4 meV more in the first or 8 meV in the second, and that gain is counted. One that runs out of steps may have up to 50 meV left. The size correction (after Kumagai and Oba) uses a static permittivity of 6.1 to 11.6 by axis.", "Each charge's spin was chosen at a k-point that splits degenerate levels, and in PBEsol unless another came close there, so a higher one may be the true one. Only its likeliest places were calculated, so a lower one may have been missed. Only the nearest neighbours are listed, so longer bonds may be left out.", "The remaining notes are on the crystal's structure and ground state.", "The gap in r²SCAN is typically 20 to 30% too narrow, by our tests."], "caution": "Some of these results are doubtful; see the notes after them.", "values": {"host_band_gap_eV": 10.12, "stable_charges": [2, 1, 0, -2], "transition_levels": [{"charges": "+2/+1", "above_valence_band_eV": 1.91, "below_conduction_band_eV": 8.21}, {"charges": "+1/0", "above_valence_band_eV": 2.73, "below_conduction_band_eV": 7.38}, {"charges": "0/-2", "above_valence_band_eV": 4.64, "below_conduction_band_eV": 5.48}]}, "structure": {"cell": {"a": 6.462, "b": 8.288, "c": 4.507, "beta": 103.66}, "sites": [["Mg", "4g", 0, 0.3121, 0], ["P", "4i", 0.2198, 0, 0.4065], ["O", "2c", 0, 0, 0.5], ["O", "4i", 0.3811, 0, 0.7131], ["O", "8j", 0.2264, 0.1524, 0.2203]], "relaxed_in": "r²SCAN", "starting_structure": "a calculated one from the Materials Project"}, "ground_state": {"method": "r²SCAN", "program": "our DFT code", "energy_above_hull_meV_per_atom": 0, "magnetic_order": "none"}, "notes_on_the_results": {"notes": ["VASP then ran DD-RSH-CAM on five of the defect's structures and on the perfect cell, with the atoms held. Those are the states that were stable in r²SCAN or might become so, and the hybrid hasn't tested any other charge. The valence-band top is the perfect cell's highest level, moved by r²SCAN's step from its k-point to the true top, and the gap of 10.1 eV is DD-RSH-CAM's by our DFT code. DD-RSH-CAM's share of exact exchange falls from 100% at short range to 38% at long range, which is the inverse of the crystal's electronic permittivity, and is half way between at 0.3 Å.", "As the Fermi level rises through the gap, the defect's charge goes from +2 to +1, then 0, then −2. (+2/+1) lies 1.91 eV above the valence-band top and 8.21 eV below the conduction-band bottom. (+1/0) lies 2.73 eV above the valence-band top and 7.38 eV below the conduction-band bottom. (0/−2) lies 4.64 eV above the valence-band top and 5.48 eV below the conduction-band bottom. It takes more than one electron at once (negative U), and there the charge −1 lies 0.28 eV higher.", "Counting from the valence-band top, the study from r²SCAN's energies, in HSE06's gap of 7.5 eV, has (+2/+1) at 0.31 eV; (+1/0) at 1.01 eV; (0/−1) at 2.86 eV; (−1/−2) at 2.98 eV. That puts (+2/+1) 7.18 eV, (+1/0) 6.48 eV, (0/−1) 4.64 eV and (−1/−2) 4.51 eV below HSE06's conduction-band bottom.", "At a charge of −2, it has 1 P at 1.52 Å and 1 Mg at 2.00 Å, and one O atom has moved 1.3 Å away from it. At a charge of 0, it has 1 O at 1.47 Å and 1 P at 1.61 Å, and one O atom has moved 0.7 Å away from it. At a charge of +1, with one unpaired electron and 75% of the atoms' spin on one O, it has 1 O at 1.38 Å. At a charge of +2, it has 2 O at 1.44 to 1.51 Å.", "At a charge of +2, DD-RSH-CAM leaves a force of 2.7 eV/Å, net of any in the perfect cell, on an atom, so that state might gain up to some tenths of an eV by relaxing.", "In the study in r²SCAN, the last hole at a charge of +2 and +1 is bound hardly more deeply, if at all, than one that traps itself in the perfect crystal, which gains 0.99 eV with its self-interaction avoided. So it may belong or pass to the host, and those charges may not be stable. In our tests on nine oxides of Zn, Cd or main-group metals, DD-RSH-CAM's gap was always wider than the measured one, by 0.7 eV on average. So this gap may be too wide, and levels may lie nearer one edge or both than is given.", "Another form of this crystal is 4 meV per atom lower, so this one may be unstable to a distortion that this supercell can't hold."]}, "run_times": {"this_property": ["Our DFT code, r²SCAN DFPT permittivity and Born charges with their ground state (11 atoms, 80 k-points, further k-points of its own for the field's response): 8 s on 16 vCPUs (AMD EPYC).", "Our DFT code, RPA@r²SCAN dielectric matrix at one q-point with its ground state (11 atoms, 5 k-points, 1,053 empty bands, 150 eV screening cutoff): 9 s on 16 vCPUs (AMD EPYC).", "Our DFT code, DD-RSH-CAM single point (11 atoms, 48 k-points): 20 s on 16 vCPUs (AMD EPYC).", "Our DFT code, DD-RSH-CAM's screened stand-in single point with band energies (11 atoms, 48 k-points, bands at 2 k-points): 31 s on 16 vCPUs (AMD EPYC).", "Our DFT code, r²SCAN single point (11 atoms, 80 k-points): 5 s on 4 vCPUs (AMD EPYC).", "Our DFT code, HSE06 single point with band energies (11 atoms, 48 k-points, bands at 2 k-points): 16 s on 16 vCPUs (AMD EPYC).", "Our DFT code, r²SCAN single point with band energies (11 atoms, 192 k-points, bands at 4 k-points): 6 s on 4 vCPUs (AMD EPYC).", "Our DFT code, r²SCAN DFPT Γ-point phonons, permittivity and Born charges with their ground state (11 atoms, 80 k-points, further k-points of its own for the field's response): 13 s on 16 vCPUs (AMD EPYC).", "pydefect, finite-size charge corrections, 19 runs: 2 to 3 s each on 4 vCPUs, summing to 48 s.", "Its runs, timed or not, include those on the perfect crystal, and the semilocal search for the defect's structures."]}}